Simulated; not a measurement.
{"what": "The passage of one S atom through monolayer h-BN with a single B vacancy whose 3 rim atoms are replaced by O.", "series": ["Non-metal atoms through monolayer h-BN with a single B vacancy whose 3 rim atoms are replaced by O (the atom changes)", "S atoms through openings in monolayer h-BN (the opening changes)"], "method": "Plane-wave PAW DFT in VASP 6.6.1, with Gaussian smearing of 0.01 eV, and a correction of the energy for the cell's dipole. Structures, and every value that names no other method, are from r²SCAN+rVV10 on Γ alone, at its own lattice constant. Structures, paths and vibrations are on quicker settings (450 eV, coarser grids and softer datasets), and the values under energies are single points at 500 eV. At each minimum and top the next lower total moment was tried too. So was the next higher, if the free guest and the empty sheet have that much, if moments were opposed, or if the gap for turning a spin was under 1.2 eV. Where a low-lying state had two or more unpaired electrons on separate atoms, one start with those opposed was tried as well. The values of HSE06+D3(BJ), rev-vdW-DF2, RPBE+D3(0) are single points at those structures, from r²SCAN+rVV10's lowest spin state and any of another total within 0.4 eV, and not their own minima or saddles. D3 is added by the library dftd3, with no three-body term. The periodic cell is neutral, with one guest, and the sheet free-standing, with no substrate or field. Spin is collinear, with no spin–orbit coupling. Energies are static, with no zero-point or thermal terms, except where they say so.", "search": "The learned potential PET-MAD-S 1.6 proposed the structures: it dropped the atom on up to ten spots of each face (or of one, where they're alike) and put it at 16 random places in the sheet, all within 2.3 Å of the defect's middle, and relaxed 7 ways through, of which 2 had their minima relaxed in DFT. The minima and tops given here were then relaxed in r²SCAN+rVV10, with every atom free and the cell fixed, by our own optimiser. A hop's images were roughly relaxed across it, each with a spring to its proposed place, and its saddle was then converged with no spring. A saddle's order was tested only in the guest's own vibrations. The atom was also dropped into the widest channel in r²SCAN+rVV10 itself, and straight over the potential's best landing if that lay within the sheet and no other drop had reached it. The path is the lowest over all those hops, which may be joined through copies by symmetry. Hops that looked far lower than the highest weren't climbed. No path was tried on which the atom stays behind in place of one of the sheet's, or carries one away, so a lower route may exist.", "lab_check": "This kind missed its only measured barrier: r²SCAN+rVV10 gives 4.2 eV for H through flat graphene, four times the 1.0 eV that one lab infers for it (Sun et al., arXiv:1912.09220), perhaps of another process. H's binding to graphene is within 3% of a value inferred from its lifetime on graphite, and Si's bond in graphene's vacancy within 4% of its imaged length. Six of seven observed sites or moments are right. The exception is H on h-BN, which is seen on B in a thin film, and here rests unbonded. Nothing is checked for the chalcogenides, or for a barrier at a defect.", "known_errors": "The search can miss a lower path or minimum. Two random cases that were searched again, harder and from another seed, gave the same within 1 meV, which is too few to say how often. The cell's size is still untested for atoms. The other functionals are at the main one's lattice constant, so part of their spread is strain. In graphene and h-BN, RPBE gains about 0.8 eV for each Å by which the sheet's bonds lengthen in all, which can be most of a low barrier, and rev-vdW-DF2 a third of that. ", "definitions": "A minimum counts if the guest has pulled none of the sheet's atoms from its place and lies within 3.1 Å of the defect's axis, or else only where no other was found. A landing is the lowest such one that an atom dropped from that side relaxed into, which can lie within the sheet, or any lower one on the paths at over 0.5 Å from the middle on that side, if the way from there has the same top. A barrier is the path's top over that landing, so it leaves out the energy to get away again afterwards. The binding energy is the free atom's and the empty sheet's, less that of the deepest minimum that counts, which needn't lie on the path. A height is over the sheet's middle plane, as that lies about the atom. ", "empty_sheet": {"cell": "O3B35N33", "lattice_constant_A": 2.498, "faces_are_alike": true, "widest_straight_channel_radius_to_the_nuclei_A": 1.54, "buckling_A": 0.01, "cell_moment_muB": 0, "gap_between_the_cells_levels_at_Γ_eV": {"r²SCAN+rVV10": 5.28, "HSE06+D3(BJ)": 5.75}, "about": "It was relaxed from the lowest form that an earlier search, in our DFT code, had found from starts near the plain cut. One whose atoms have hopped to other sites could be lower.", "largest_move_as_the_opening_relaxed_A": 0.1}, "free_atom_moment_muB": {"r²SCAN+rVV10": 2.0, "HSE06+D3(BJ)": 2.0, "rev-vdW-DF2": 2.0, "RPBE+D3(0)": 2.0}, "outcome": "In r²SCAN+rVV10 the top lies 1.7 eV over the free atom, so a landed atom leaves the sheet more easily than it passes, unless leaving has as high a barrier, which wasn't calculated.", "energies": {"barrier_from_above_eV": {"r²SCAN+rVV10": 2.54, "HSE06+D3(BJ)": 2.55, "rev-vdW-DF2": 2.35, "RPBE+D3(0)": 2.25}, "binding_energy_eV": {"r²SCAN+rVV10": 0.79, "HSE06+D3(BJ)": 0.83, "rev-vdW-DF2": 1.01, "RPBE+D3(0)": 0.74}, "top_over_the_free_atom_eV": {"r²SCAN+rVV10": 1.75, "HSE06+D3(BJ)": 1.73, "rev-vdW-DF2": 1.34, "RPBE+D3(0)": 1.51}, "deepest_minimum_over_an_adatom_on_the_perfect_sheet_eV": {"r²SCAN+rVV10": -0.05, "HSE06+D3(BJ)": -0.05, "rev-vdW-DF2": -0.04, "RPBE+D3(0)": -0.02}, "top_over_an_adatom_on_the_perfect_sheet_eV": {"r²SCAN+rVV10": 2.49, "HSE06+D3(BJ)": 2.5, "rev-vdW-DF2": 2.31, "RPBE+D3(0)": 2.23}}, "agreement": {"barrier_from_above": "The 4 functionals span 0.30 eV (12% of r²SCAN+rVV10's value), and agree on the sign.", "binding_energy": "The 4 functionals span 0.27 eV (34% of r²SCAN+rVV10's value), and agree on the sign.", "top_over_the_free_atom": "The 4 functionals span 0.41 eV (23% of r²SCAN+rVV10's value), and agree on the sign."}, "the_guest's_vibrations_per_cm": {"about": "Harmonic, and negative where imaginary. The sheet is held still, so the top's lowest, which is taken as the one along the path, can be real. Those under about 100, or 200 for H, are within the noise.", "at_the_landing_from_above": [124, 125, 351], "at_the_top": [217, 458, 517]}, "what_zero_point_energy_would_add_to_the_barrier_eV": 0.02, "rates": {"about": "Passages a second of an atom at the upper landing, by harmonic transition-state theory with no tunnelling: the prefactor times exp(−barrier/kT). The prefactor has only the guest's own vibrations and zero-point energy, with the sheet held still and soft or imaginary modes taken as at least 50 cm⁻¹, so it's rough, by a factor of ten or more. It leaves out getting away on the far side, and the atom's leaving, pairing or etching the sheet by easier ways.", "at_25_C": {"log10_of_the_prefactor_per_s": 11.7, "log10_of_the_rate_per_s": {"r²SCAN+rVV10": -31.2, "HSE06+D3(BJ)": -31.4, "rev-vdW-DF2": -28.0, "RPBE+D3(0)": -26.3}, "spread_in_decades": 5.1}, "at_400_C": {"log10_of_the_prefactor_per_s": 11.8, "log10_of_the_rate_per_s": {"r²SCAN+rVV10": -7.2, "HSE06+D3(BJ)": -7.3, "rev-vdW-DF2": -5.8, "RPBE+D3(0)": -5.0}, "spread_in_decades": 2.2}}, "landing_from_above": {"height_A": 1.95, "nearest_neighbours_A": {"N": [1.88]}, "moment_in_the_guest's_paw_sphere_muB": 0.0, "guest_bader_charge_e": -0.24, "largest_move_of_a_sheet_atom_A": 0.24, "cell_moment_muB": 0, "gap_between_the_cells_levels_at_Γ_eV": {"r²SCAN+rVV10": 3.52, "HSE06+D3(BJ)": 4.51}}, "top_of_the_path": {"height_A": 0.63, "nearest_neighbours_A": {"O": [1.71], "B": [1.79, 1.98]}, "moment_in_the_guest's_paw_sphere_muB": 0.0, "guest_bader_charge_e": -0.17, "largest_move_of_a_sheet_atom_A": 1.46, "sheet_bonds_opened": ["B–O from 1.37 to 2.54 Å"], "cell_moment_muB": 0, "gap_between_the_cells_levels_at_Γ_eV": {"r²SCAN+rVV10": 3.08, "HSE06+D3(BJ)": 4.08}, "energy_of_deforming_the_sheet_alone_eV": 5.89}, "path": {"about": "From above to below, in r²SCAN+rVV10 on the quicker settings. Energies count from the landing from above, and the images' include the smearing's entropy. Images are only roughly relaxed, on springs, and can lie a few per cent over a saddle. Of two humps in a hop that mirror each other only one was climbed.", "steps": [{"minimum_eV": 0.0, "height_A": 1.95, "nearest_neighbours_A": {"N": [1.88]}}, {"hop": "not climbed, as it looked far lower than the highest"}, {"minimum_eV": 0.03, "height_A": 1.98, "nearest_neighbours_A": {"N": [1.88]}}, {"hop": "not climbed, as it looked far lower than the highest"}, {"minimum_eV": 0.73, "height_A": 1.94, "nearest_neighbours_A": {"O": [1.84]}}, {"hop": "climbed", "top_eV": 2.49, "images_height_A": [1.94, 1.71, 1.42, 1.15, 0.63, 0.06, -0.48, -0.92, -1.31, -1.58, -1.75, -1.95, -2.44, -1.97, -1.96, -1.95], "images_eV": [0.73, 0.88, 1.46, 2.07, 2.49, 2.25, 1.7, 1.21, 1.03, 1.11, 1.17, 1.2, 0.7, 0.36, 0.09, 0.0], "images_cell_moment_muB": [0.0, 0.0, 0.0, 0.0, 0.0, 0.0, 0.0, 0.0, 0.0, 0.0, 0.0, 0.0, 2.0, 0.0, 0.0, 0.0], "its_dips_relaxed": [{"minimum_eV": 1.02, "height_A": -1.33, "nearest_neighbours_A": {"O": [1.66], "B": [1.79]}}]}, {"minimum_eV": 0.0, "height_A": -1.95, "nearest_neighbours_A": {"N": [1.88]}}], "crosses_this_far_from_the_axis_A": 1.0, "higher_paths_tops_eV": [3.01]}, "structures": {"about": "Cartesian positions in Å, from r²SCAN+rVV10, of the guest and then of 24 of the sheet's atoms about its way.", "cell": [[14.99, 0.0, 0.0], [-7.495, 12.982, 0.0], [0.0, 0.0, 14.0]], "empty": ["O 1.33 -0.77 0.00", "B -1.22 2.17 0.00", "O 0.00 1.54 0.00", "N -1.25 3.61 0.00", "B 1.27 -2.14 0.00", "N 2.50 -2.89 0.00", "B 2.49 -0.03 0.00", "N 3.75 -0.72 0.00", "B 1.22 2.17 0.00", "N 2.46 1.42 0.00", "N 1.25 3.61 0.00", "B 3.75 -2.17 0.00", "B -5.00 0.00 0.00", "N -3.75 -0.72 0.00", "B -2.50 -4.33 0.00", "B -3.75 -2.17 0.00", "N -2.50 -2.89 0.00", "B -2.49 -0.03 0.00", "O -1.33 -0.77 0.00", "B -3.72 2.15 0.00", "N -2.46 1.42 0.00", "B 0.00 -4.30 0.00", "B -1.27 -2.14 0.00", "N 0.00 -2.84 0.00"], "landing_from_above": ["S -2.43 1.39 2.12", "O 1.33 -0.77 -0.05", "B -1.17 2.20 0.17", "O 0.01 1.54 0.07", "N -1.25 3.62 0.05", "B 1.27 -2.14 -0.03", "N 2.51 -2.89 -0.04", "B 2.49 -0.03 -0.03", "N 3.75 -0.73 -0.04", "B 1.23 2.17 0.02", "N 2.46 1.42 -0.02", "N 1.25 3.62 0.01", "B 3.75 -2.17 -0.04", "B -5.00 0.00 0.04", "N -3.76 -0.73 0.05", "B -2.50 -4.33 -0.02", "B -3.76 -2.17 0.01", "N -2.51 -2.89 0.01", "B -2.49 -0.08 0.17", "O -1.33 -0.78 0.07", "B -3.76 2.17 0.17", "N -2.46 1.42 0.24", "B 0.00 -4.30 -0.03", "B -1.27 -2.15 0.02", "N 0.00 -2.84 -0.02"], "top_of_the_path": ["S -0.92 -0.56 0.18", "O 1.42 -0.82 -0.68", "B -1.24 2.26 0.71", "O 0.01 1.67 0.85", "N -1.27 3.67 0.48", "B 1.32 -2.21 -0.65", "N 2.54 -2.93 -0.41", "B 2.48 -0.05 -0.24", "N 3.75 -0.74 -0.15", "B 1.21 2.19 0.38", "N 2.40 1.39 0.08", "N 1.24 3.63 0.25", "B 3.77 -2.18 -0.23", "B -5.00 0.02 0.23", "N -3.73 -0.69 0.15", "B -2.50 -4.34 -0.33", "B -3.71 -2.14 -0.13", "N -2.51 -2.90 -0.44", "B -2.57 0.10 0.42", "O -1.25 -1.01 -1.44", "B -3.78 2.21 0.53", "N -2.52 1.51 0.72", "B 0.03 -4.36 -0.49", "B -1.23 -2.27 -0.78", "N 0.07 -2.95 -0.75"]}, "run_times": ["r²SCAN+rVV10 relaxations of the perfect sheet's unit in VASP, at eight lattice constants (2 atoms): 412 s on 8 vCPUs (AMD EPYC).", "r²SCAN+rVV10 relaxation in VASP, with any trials of other spin states, 9 runs (71 to 72 atoms): 253 to 11,795 s each on 16 vCPUs (AMD EPYC, Intel Xeon).", "a search for resting places and paths, by the learned potential PET-MAD-S 1.6 (72 atoms): 989 s on 8 vCPUs (AMD EPYC).", "r²SCAN+rVV10 relaxation of one image across its path, in VASP, 27 runs (72 atoms): 246 to 1,939 s each on 16 vCPUs (AMD EPYC, Intel Xeon).", "r²SCAN+rVV10 search for a saddle in VASP, with the guest's vibrations and any trials of other spin states there, 2 runs (72 atoms): 1,057 to 1,333 s each on 16 vCPUs (AMD EPYC).", "single points in VASP, with any trials of other spin states, by r²SCAN+rVV10, rev-vdW-DF2, RPBE+D3(0), 3 runs (71 to 72 atoms): 409 to 1,000 s each on 16 vCPUs (AMD EPYC).", "single points in VASP, with any trials of other spin states, by r²SCAN+rVV10, HSE06+D3(BJ), 3 runs (71 to 72 atoms): 275 to 744 s each on 32 vCPUs (AMD EPYC, Intel Xeon).", "single points in VASP, with any trials of other spin states, by r²SCAN+rVV10 (71 atoms): 269 s on 16 vCPUs (Intel Xeon).", "the guest's vibrations by finite differences, in r²SCAN+rVV10, in VASP (72 atoms): 517 s on 16 vCPUs (AMD EPYC).", "single points in VASP, with any trials of other spin states, by r²SCAN+rVV10, rev-vdW-DF2, RPBE+D3(0) (1 atoms): 563 s on 8 vCPUs (AMD EPYC).", "single points in VASP, with any trials of other spin states, by r²SCAN+rVV10, HSE06+D3(BJ) (1 atoms): 256 s on 8 vCPUs (AMD EPYC).", "single points in VASP, with any trials of other spin states, by r²SCAN+rVV10 (1 atoms): 139 s on 8 vCPUs (AMD EPYC)."]}